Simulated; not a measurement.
{"formula": "Hf3SiO8", "space_group": "I-42m", "property": "relaxed structure and formation energy", "method": {"name": "r²SCAN", "program": "dft", "known_error": "On oxides and halides in our tests, it missed measured formation enthalpies by 0.07 eV per atom and volumes by 1% on average. Its competing phases and elements may have used one too. Put on one zero, their energies agreed within 0.13 meV per atom in nine of ten, but about one magnetic run in fifty ended in another state."}, "notes": ["A learned potential took the relaxation's first steps, and DFT finished it. No distortion of lower symmetry was looked for, except any that an order of spins or orbitals brings, so the crystal may be unstable against one.", "The values with spin–orbit coupling rest on a further run, with no atom moved. All the others leave it out.", "The hull is built from a list of measured and predicted phases of these elements, in the same method. Most of those were relaxed by a learned potential and then loosely by DFT, which in a few left the potential's cell as it was.", "In our tests the cohesive energies of 22 transition metals missed by 0.4 eV per atom on average, and a compound carries its elements' errors in proportion.", "A label such as Hf1 counts that element's sites, in the structure's order.", "The formation energy is relative to hcp Hf, diamond Si and O₂ molecules.", "Our list of phases has no other structure of this formula, so none was compared.", "The gap in r²SCAN is typically 20 to 30% too narrow, by our tests."], "caution": "Some of these results are doubtful; see the notes after them.", "structure": {"cell": {"a": 4.934, "c": 10.405}, "sites": [["Hf", "2a", 0, 0, 0], ["Hf", "4d", 0, 0.5, 0.25], ["Si", "2b", 0, 0, 0.5], ["O", "8i", 0.19, 0.19, 0.1614], ["O", "8i", 0.2026, 0.2026, 0.4162]], "relaxed_in": "r²SCAN", "before_relaxation": {"source": "an ordered model of a disordered alloy, made by putting other elements into a structure from the Materials Project or the Crystallography Open Database and relaxing it with the learned potential PET-OMat", "space_group": "I-42m", "cell": {"a": 4.96, "c": 10.449}, "sites": [["Hf", "2a", 0, 0, 0], ["Hf", "4d", 0, 0.5, 0.25], ["Si", "2b", 0, 0, 0.5], ["O", "8i", 0.1904, 0.1904, 0.1616], ["O", "8i", 0.204, 0.204, 0.4162]]}}, "values": {"formation_energy_eV_per_atom": -3.569, "energy_above_hull_meV_per_atom": 58, "cohesive_energy_eV_per_atom": 7.44, "band_gap_eV": 5.15, "gap_is_direct": false, "least_direct_gap_eV": 5.33, "density_g_per_cm3": 9.07, "volume_Å3_per_atom": 10.56, "magnetic_order": "none", "formation_energy_with_spin_orbit_eV_per_atom": -3.565, "band_gap_with_spin_orbit_eV": 5.14, "least_direct_gap_with_spin_orbit_eV": 5.32, "dimensions_of_bonding": 3, "is_polar": false, "nearest_neighbours_Å": {"Si–O": 1.66, "Hf–O": 2.02}, "neighbours": {"Hf1": "8 O (4 at 2.14 and 4 at 2.25 Å) [HfO₈ triangular dodecahedron]", "Hf2": "8 O (4 at 2.02 and 4 at 2.48 Å)", "Si": "4 O at 1.66 Å [SiO₄ tetrahedron, angles 106 to 117°]", "O1": "3 Hf (2 at 2.02 and 1 at 2.14 Å)", "O2": "1 Si at 1.66 Å and 3 Hf (1 at 2.25 and 2 at 2.48 Å)"}, "shortest_distances_of_other_pairs_Å": {"Hf–Hf": 3.49, "Hf–Si": 3.49}, "lowest_mixture_of_other_formulas": [{"formula": "HfO2", "space_group": "P2_1/c", "share_of_atoms": 0.5, "formation_energy_eV_per_atom": -3.802, "structure_is_from": "the Materials Project"}, {"formula": "HfSiO4", "space_group": "I4_1/amd", "share_of_atoms": 0.5, "formation_energy_eV_per_atom": -3.451, "structure_is_from": "the Materials Project"}], "energy_above_that_mixture_meV_per_atom": 58}, "notes_on_the_results": {"notes": ["In a separate calculation of its elastic constants at 0 K, a strain lowered the structure's energy, so it came out mechanically unstable. These values are for it undistorted.", "No moments survive from a start with parallel spins.", "The band gap is indirect, from the zone-boundary point k = (0, 0, 1) to the zone-boundary point k = (0.5, 0.5, 0). The least direct gap lies at the zone-boundary point k = (0, 0, 1). Here k is in the reciprocal axes of the conventional cell."]}, "run_times": {"relaxation_and_ground_state": ["The learned potential PET-MAD, first guess at the structure, which DFT may not use (12 atoms): 19 s on 4 vCPUs (Intel Xeon).", "r²SCAN single point, 3 runs (12 atoms): from 4 s (75 k-points) to 17 s (75 k-points, spin-polarised) on 4 vCPUs, summing to 35 s.", "r²SCAN relaxation (12 atoms, 75 k-points, 5 steps): 10 s on 4 vCPUs (Intel Xeon Platinum 8488C).", "r²SCAN single point with band energies, 2 runs (12 atoms, 75 k-points): 12 s (bands at 55 k-points) and 12 s (bands at 20 k-points) on 4 vCPUs (Intel Xeon 6975P-C).", "r²SCAN+SOC single point with band energies (12 atoms, 75 k-points, bands at 9 k-points): 23 s on 4 vCPUs (Intel Xeon 6975P-C).", "Together these used 7.4 vCPU-minutes."]}}